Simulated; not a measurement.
{"formula": "Ag5BiS4", "space_group": "Immm", "property": "effective masses", "method": {"name": "r²SCAN without spin–orbit coupling or phonons, as the bare bands' conductivity masses, averaged over each edge's carriers at 300 K", "program": "The DFT code and BoltzTraP2 26.3.1", "known_error": "Without spin–orbit coupling, masses in compounds of Tl, Pb, Bi, Po or At can be far off, and in our tests on two lead chalcogenides were about four times the measured ones or more."}, "notes": ["A carrier's mass is the harmonic mean over directions.", "The distance to the next band is the least at one k-point, among the states within 0.1 eV of the edge.", "Spin–orbit coupling on its heavy atoms can change the masses markedly.", "Coordinates of k are in the reciprocal axes of the conventional cell.", "The remaining notes are on the crystal's structure and ground state.", "The ground state's two gaps alone don't show whether spin–orbit coupling has inverted the bands.", "r²SCAN puts Cu's and Ag's filled d levels too high, so such a compound's gap is typically 0.6 to 1.1 eV too narrow, and can close.", "With spin–orbit coupling a gap in r²SCAN is usually too narrow, unless the bands are inverted, so it needn't be nearer the real one than the gap without."], "caution": "The crystal's structure or ground state is in some doubt; see the notes after the results.", "structure": {"cell": {"a": 4.027, "b": 7.499, "c": 14.304}, "sites": [["Ag", "2a", 0, 0, 0], ["Ag", "8l", 0, 0.2548, 0.3201], ["Bi", "2d", 0.5, 0, 0.5], ["S", "4h", 0, 0.2678, 0.5], ["S", "4j", 0.5, 0, 0.3027]], "relaxed_in": "r²SCAN", "starting_structure": "a calculated one from the Alexandria database"}, "values": {"electron_mass_mₑ": 0.34, "electron_masses_by_direction_mₑ": {"along a": 0.16, "along b": 0.38, "along c": 16}, "electron_density_of_states_mass_mₑ": 1.1, "effective_density_of_conduction_states_at_300_K_per_cm3": 3.1e+19, "conduction_bottom_at": "zone-boundary point k = (0, 0.5, 0.5)", "distance_to_the_next_conduction_band_eV": 0.68, "hole_mass_mₑ": 0.35, "hole_masses_by_direction_mₑ": {"along a": 0.21, "along b": 0.26, "along c": 18}, "hole_density_of_states_mass_mₑ": 1.6, "effective_density_of_valence_states_at_300_K_per_cm3": 5.2e+19, "valence_top_at": "near k = (0.2, 0.48, 0.02)", "distance_to_the_next_valence_band_eV": 0.59}, "ground_state": {"method": "r²SCAN", "program": "dft", "energy_above_hull_meV_per_atom": 71, "magnetic_order": "none"}, "notes_on_the_results": {"notes": ["The remaining notes are on the crystal's structure and ground state.", "Another structure of this formula, one built by analogy in space group Cmc2_1, lies 52 meV per atom below the crystal."]}, "run_times": {"this_property": ["r²SCAN single point with band energies, 2 runs (10 atoms, 120 k-points): 7 s (bands at 1 k-point) and 16 s (bands at 51 k-points) on 4 vCPUs (AMD EPYC).", "r²SCAN single point with band energies, 5 runs (10 atoms, 120 k-points): from 7 s (bands at 257 k-points) to 15 s (bands at 320 k-points) on 16 vCPUs (AMD EPYC), summing to 55 s.", "BoltzTraP2, band interpolation and Boltzmann transport (10 atoms, 3 bands, 774 irreducible k-points): 23 s on 4 vCPUs (Intel Xeon).", "Together these used 18 vCPU-minutes."]}}